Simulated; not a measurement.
{"formula": "Cs3Al2F9", "space_group": "P6_3/mmc", "property": "large polarons", "method": {"name": "r²SCAN, by Fröhlich's model and Feynman's solution of it, from the band masses, the Born charges and the vibrations at Γ", "program": "dft", "known_error": "In our tests on six simple semiconductors and halides, the electrons' coupling lay within 20% of the value that follows from measurements in five (listed by Devreese, arXiv:cond-mat/0004497) and was half of it in CuCl (whose measured phonon we took from memory), and holes, edges of d or f bands and compounds of Pb, Bi or Po weren't tested."}, "notes": ["Masses are in electron masses, at the polar phonons' energy from each band edge, and α is the Fröhlich coupling. The model leaves out short-range forces, which can trap a carrier whatever its α.", "The remaining notes are on the crystal's structure and ground state.", "The gap of a halide in r²SCAN is typically 25 to 35% too narrow, by our tests."], "structure": {"cell": {"a": 6.252, "c": 14.503}, "sites": [["Cs", "2c", "1/3", "2/3", 0.25], ["Cs", "4f", "1/3", "2/3", 0.5645], ["Al", "4e", 0, 0, 0.1562], ["F", "6h", 0.874, 0.748, 0.25], ["F", "12k", 0.1415, 0.283, 0.0992]], "relaxed_in": "r²SCAN", "starting_structure": "a measured one from the Crystallography Open Database"}, "values": {"electron_frohlich_coupling": 5.04, "electron_polaron_binding_meV": 162, "electron_polaron_mass_m_e": 1.9, "hole_frohlich_coupling": 20.5, "hole_polaron_binding_meV": null, "hole_polaron_mass_m_e": null, "mean_longitudinal_polar_phonon_meV": 30}, "ground_state": {"method": "r²SCAN", "program": "dft", "energy_above_hull_meV_per_atom": 0, "magnetic_order": "none"}, "notes_on_the_results": {"notes": ["ε∞ is 2.11 and ε₀ is 6.31, and 1/ε∞ − 1/ε₀, as a mean over directions, is 0.315. The longitudinal polar modes that screen most lie between 12 and 89 meV. One mean stands for them only roughly.", "Electrons, at Γ: the conductivity mass is 0.49, and α uses ⟨√m⟩² = 0.48. Summed over the polar modes, α is 5.04, and with a mean phonon of 30 meV the length √(ħ/2mω) is 16.3 Å. The polaron is bound by 162 meV, and its mass is 1.9.", "Holes, at H: the conductivity mass is 8.8, and α uses ⟨√m⟩² = 7.9, over 2 bands. Summed over the polar modes, α is 20.52, and with a mean phonon of 30 meV the length √(ħ/2mω) is 4.0 Å. The polaron is bound by 1410 meV, and its mass is 33000. With the band's anisotropy, the coupling adds to the polaron's mass, to first order, as α = 22.98 would in a round band. The bands' mixing, which is left out, would make the polaron heavier. By direction and band, the masses run from about 5.1 to 25 or more, so one mass stands for them only roughly. The polaron's binding and mass count as no value, since so strongly coupled a carrier may well trap itself and hop, which a large polaron's model doesn't describe. Another valley at Γ, 0.08 eV further from the gap, is left out.", "Each band within 0.12 eV of an edge is calculated out to 0.4 Å⁻¹ from it, and interpolated smoothly between the calculated directions. The conductivity mass is from the carriers' mean squared speed in those bands, by Boltzmann's weights. Their kT is set to two fifths of the phonons' energy, so that a parabolic band's current would be carried at that energy.", "For the coupling and the range of masses, a band is taken as a parabola in each direction, which understates α and the polaron's mass where it flattens further out. Where it doesn't reach the phonons' energy, the parabola is fitted where it comes nearest to that, and is rough. In the coupling, a split-off band counts by its Boltzmann factor at 300 K, or is left out if it's over 0.04 eV away and flat in some direction. A polaron's mass is the conductivity mass times the factor that Feynman's whole solution gives for the ellipsoid that best fits its band."]}, "run_times": {"this_property": ["r²SCAN DFPT Γ-point phonons, permittivity and Born charges with their ground state (28 atoms, 32 k-points, further k-points of its own for the field's response): 80 s on 16 vCPUs (Intel Xeon).", "r²SCAN single point with band energies, 2 runs (28 atoms, 32 k-points): 21 s (bands at 42 k-points) and 42 s (bands at 57 k-points) on 16 vCPUs (Intel Xeon).", "r²SCAN single point with band energies, 3 runs (28 atoms, 32 k-points): from 21 s (bands at 1 k-point) to 21 s (bands at 3 k-points) on 4 vCPUs (Intel Xeon), summing to 63 s.", "Together these used 42 vCPU-minutes."]}}